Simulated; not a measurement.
{"subject": "Segregation of Ru in place of Co to the coincidence interface of B20 CoSi(001) with Ti-terminated TiN(111)", "series": ["Guests in place of Co at the coincidence interface of B20 CoSi(001) with Ti-terminated TiN(111), in which the guest changes", "Ru in place of Co at the interfaces of CoSi (B20), in which the other material or the faces that meet changes"], "method": "Plane-wave PAW r²SCAN, at a cutoff of 510 eV, with no spin–orbit coupling, zero-point energy or entropy. The periodic cell has 249 sites and one guest for every 1.15 nm² of the interface, 8.8 Å from its images. Its size is fixed, and its second interface, whose atoms are held, is 13.7 Å away across the CoSi. The learned potential PET-MAD proposed forms at the interface from 82 starts. r²SCAN relaxed 7 of those forms, mostly the likeliest to be lowest. The perfect crystal, in a cell of 128 sites, was searched likewise. Throughout, the perfect crystal included, the guest replaces one Co atom. It may prefer another sort of site, which isn't compared here. A guest beside a vacancy wasn't tried, and a large one may lie lower there. Nor was it tried on the sites of the TiN or inside that, where it may lie lower. Relaxations ran to 0.015 eV/Å, looser than the program's default, on 3 k-points with a Gaussian smearing of 0.25 eV. Each energy is a single point on 22 k-points, at a smearing of 0.15 eV, with a search for lower electronic states, extrapolated to no smearing. In those the program solves a few k-points and interpolates to the rest, which isn't its default, and the search's trials take a coarser mesh. The other cells' meshes are about as dense. The other methods are such single points on r²SCAN's lowest structures, scaled to their own volume of CoSi: PBEsol (480 eV, lengths × 1.0007) and RPBE (480 eV, lengths × 1.0174). Neighbours are an element's atoms up to 1.25 times as far as its nearest. A segregation energy is a form's energy less that of the guest's lowest form in the perfect crystal, so a negative one means that the interface binds it. Whether the guest would dissolve or precipitate isn't tested.", "known_errors": "In our tests on 6 cases at interfaces, twice the area moved the lowest segregation energy by 0.04 eV on average (8% of the mean size, and at most 0.11 eV), and the change in the work of separation by 0.07 eV on average (8% of the mean size, and at most 0.18 eV). Harder searches on other potentials found a form over 0.05 eV lower, in the bulk or at the interface, in none of 20 random cases, and on the faces in 4 of 20. None of those tests had a compound wire or SiO2. ", "lab_check": "Too few measurements could be compared to pass or fail our segregation energies at interfaces. Against the only one, a loosely measured enthalpy at Al's interface with Al₂O₃, r²SCAN bound the guest too weakly, by 57% of the measured size.", "clean_interface": {"method": "r²SCAN", "surface_cells_of_wire_and_partner": [6, 15], "angle_between_their_shortest_lattice_vectors_deg": 0.0, "wire_strain_percent": 0, "partner_principal_strains_percent": [1.5, -2.4], "wire_thickness_A": 13.7, "partner_thickness_A": 9.4, "wire_atoms_in_a_full_layer": 24, "wire_atoms_added_at_the_interface": 0, "wires_outer_layers": [{"atoms": 24, "spacing_from_the_partners_first_layer_A": 2.4}], "pairs_across_the_interface": {"Co-N": {"shortest_A": 3.25}, "Co-Ti": {"shortest_A": 2.31, "within_3.43_A": {"pairs_per_nm2": 25.2, "mean_A": 2.88}}, "Si-N": {"shortest_A": 3.25}, "Si-Ti": {"shortest_A": 2.39, "within_3.25_A": {"pairs_per_nm2": 22.6, "mean_A": 2.79}}}, "work_of_separation_J_m2": 3.92, "work_of_parting_one_layer_within_the_wire_J_m2": 3.14, "doubts": ["Some of these results are doubtful; see the notes after them."], "found_by": "learned potentials' searches over translations and the number of the wire's formula units, with the lowest forms relaxed in r²SCAN. The orientation and termination were chosen, and the interface was kept sharp.", "notes_on_the_results": {"doubts": ["It has an electronic state 0.20 eV a cell below the one in which it was relaxed."]}}, "doubts": ["Some of these results are doubtful; see the notes after them."], "in_the_perfect_crystal": [{"form": "in place of Co", "r²SCAN": {"site_without_the_guest": {"neighbours": "7 Si at a mean 2.35 Å and 6 Co at a mean 2.70 Å", "Voronoi_volume_A3": 10.5}, "guest_to_neighbours_A": {"Si": [2.34, 2.37, 2.37, 2.37, 2.47, 2.47, 2.47], "Co": [2.72, 2.72, 2.72, 2.75, 2.75, 2.75]}, "guest_Voronoi_volume_A3": 11.2, "largest_move_of_the_host_A": 0.07, "guest_Bader_charge_e": -1.23, "guest_Hirshfeld_moment_muB": 0.0}, "PBEsol": {"guest_Hirshfeld_moment_muB": 0.0}, "RPBE": {"guest_Hirshfeld_moment_muB": 0.0}}], "at_the_interface": [{"form": "in place of Co, 1.7 Å from the plane (the roomiest site)", "such_places_per_nm2": 0.87, "r²SCAN": {"site_without_the_guest": {"neighbours": "6 Si at a mean 2.40 Å, 5 Co at a mean 2.75 Å and 3 Ti at a mean 3.26 Å", "Voronoi_volume_A3": 12.3}, "guest_to_neighbours_A": {"Si": [2.4, 2.42, 2.45, 2.49, 2.49, 2.52], "Co": [2.69, 2.78, 2.83, 2.84, 2.87], "Ti": [2.95, 3.25, 3.39]}, "guest_Voronoi_volume_A3": 13.1, "largest_move_of_the_host_A": 0.12, "guest_Bader_charge_e": -0.93, "guest_Hirshfeld_moment_muB": 0.07, "segregation_energy_eV": -0.83}, "PBEsol": {"guest_Hirshfeld_moment_muB": 0.0}, "RPBE": {"guest_Hirshfeld_moment_muB": 0.0}}, {"form": "in place of Co, 1.8 Å from the plane", "such_places_per_nm2": 0.87, "r²SCAN": {"site_without_the_guest": {"neighbours": "6 Si at a mean 2.35 Å, 5 Co at a mean 2.74 Å and 3 Ti at a mean 3.34 Å", "Voronoi_volume_A3": 11.8}, "guest_to_neighbours_A": {"Si": [2.36, 2.39, 2.41, 2.43, 2.44, 2.51], "Co": [2.74, 2.79, 2.8, 2.81, 2.82], "Ti": [3.08, 3.14, 3.59]}, "guest_Voronoi_volume_A3": 12.7, "largest_move_of_the_host_A": 0.12, "guest_Bader_charge_e": -1.09, "guest_Hirshfeld_moment_muB": 0.06, "segregation_energy_eV": -0.67}}, {"form": "in place of Co, 1.9 Å from the plane", "such_places_per_nm2": 0.87, "r²SCAN": {"site_without_the_guest": {"neighbours": "6 Si at a mean 2.37 Å, 5 Co at a mean 2.68 Å and 2 Ti at a mean 3.25 Å", "Voronoi_volume_A3": 11.7}, "guest_to_neighbours_A": {"Si": [2.38, 2.41, 2.41, 2.45, 2.46, 2.49], "Co": [2.6, 2.68, 2.79, 2.81, 2.83], "Ti": [2.96, 3.38]}, "guest_Voronoi_volume_A3": 12.6, "largest_move_of_the_host_A": 0.12, "guest_Bader_charge_e": -0.98, "guest_Hirshfeld_moment_muB": 0.07, "segregation_energy_eV": -0.63}}, {"form": "in place of Co, 1.8 Å from the plane", "such_places_per_nm2": 0.87, "r²SCAN": {"site_without_the_guest": {"neighbours": "6 Si at a mean 2.33 Å, 5 Co at a mean 2.73 Å and 3 Ti at a mean 3.36 Å", "Voronoi_volume_A3": 11.6}, "guest_to_neighbours_A": {"Si": [2.34, 2.37, 2.38, 2.43, 2.45, 2.46], "Co": [2.73, 2.76, 2.79, 2.8, 2.87], "Ti": [3.0, 3.2, 3.69]}, "guest_Voronoi_volume_A3": 12.4, "largest_move_of_the_host_A": 0.13, "guest_Bader_charge_e": -1.17, "guest_Hirshfeld_moment_muB": 0.02, "segregation_energy_eV": -0.53}}, {"form": "in place of Co, 3.0 Å from the plane", "such_places_per_nm2": 0.87, "r²SCAN": {"site_without_the_guest": {"neighbours": "7 Si at a mean 2.38 Å and 6 Co at a mean 2.71 Å", "Voronoi_volume_A3": 10.8}, "guest_to_neighbours_A": {"Si": [2.34, 2.36, 2.4, 2.48, 2.49, 2.5, 2.51], "Co": [2.68, 2.71, 2.75, 2.75, 2.78, 2.82]}, "guest_Voronoi_volume_A3": 11.5, "largest_move_of_the_host_A": 0.16, "guest_Bader_charge_e": -1.07, "guest_Hirshfeld_moment_muB": 0.03, "segregation_energy_eV": -0.47}}, {"form": "in place of Co, 1.9 Å from the plane", "such_places_per_nm2": 0.87, "r²SCAN": {"site_without_the_guest": {"neighbours": "6 Si at a mean 2.31 Å, 5 Co at a mean 2.69 Å and 2 Ti at a mean 3.26 Å", "Voronoi_volume_A3": 11.2}, "guest_to_neighbours_A": {"Si": [2.33, 2.34, 2.39, 2.4, 2.4, 2.46], "Co": [2.72, 2.73, 2.77, 2.79, 2.81], "Ti": [3.0, 3.39]}, "guest_Voronoi_volume_A3": 12.2, "largest_move_of_the_host_A": 0.21, "guest_Bader_charge_e": -1.3, "guest_Hirshfeld_moment_muB": 0.08, "segregation_energy_eV": -0.31}}, {"form": "in place of Co, 3.2 Å from the plane (the tightest site)", "such_places_per_nm2": 0.87, "r²SCAN": {"site_without_the_guest": {"neighbours": "7 Si at a mean 2.33 Å and 6 Co at a mean 2.68 Å", "Voronoi_volume_A3": 10.3}, "guest_to_neighbours_A": {"Si": [2.34, 2.36, 2.37, 2.38, 2.43, 2.44, 2.46], "Co": [2.67, 2.69, 2.69, 2.7, 2.72, 2.83]}, "guest_Voronoi_volume_A3": 11.0, "largest_move_of_the_host_A": 0.12, "guest_Bader_charge_e": -1.28, "guest_Hirshfeld_moment_muB": 0.01, "segregation_energy_eV": 0.01}}], "lowest_form": {"segregation_energy_eV": {"r²SCAN": -0.83, "PBEsol": -0.8, "RPBE": -0.69}, "agreement": "The methods agree on the sign. In r²SCAN, PBEsol and RPBE the interface binds the guest. They span 0.14 eV, or 17% of the largest."}, "cohesion": {"method": "The cell is parted between its two materials by 13 Å of vacuum, with a dipole correction, and relaxed. The change in the work of separation is the guest's energy on the faces less that in its lowest form at the interface (Rice and Wang's measure), so a positive one strengthens it and a negative one embrittles it. This is ideal brittle parting, with no plasticity, and it matters only as far as the guest gathers there. r²SCAN relaxed 5 forms on the faces, all but one from the potential. The two materials stay joined at the cell's second interface.", "lab_check": "This sort missed its lab check, of the sign of a guest's effect on adhesion. With the guest in the lowest form that counted on either face, r²SCAN (in some cases r²SCAN+rVV10) had the right sign in 12 of 13 cases where it lowers a measured adhesion, and in 6 of 11 where it raises one (3 of 11 before we found values on oxides' faces unsound, and stopped counting them). With the guest kept on the wire's face those were 9 of 13 and 9 of 11. Most of the measurements are loose, and a bare face can be far more reactive than a real one.", "doubts": ["Some of these results are doubtful; see the notes after them."], "with_the_guest_on_the_face_of_the_wire": {"form": "in place of Co, 0.8 Å beneath the outermost plane of the face of CoSi", "r²SCAN": {"site_without_the_guest": {"neighbours": "6 Si at a mean 2.34 Å and 5 Co at a mean 2.69 Å", "Voronoi_volume_A3": 13.2}, "guest_to_neighbours_A": {"Si": [2.35, 2.37, 2.38, 2.4, 2.44, 2.47], "Co": [2.73, 2.73, 2.74, 2.74, 2.8]}, "guest_Voronoi_volume_A3": 14.7, "largest_move_of_the_host_A": 0.11, "guest_Bader_charge_e": -0.99, "guest_Hirshfeld_moment_muB": 0.05, "change_in_work_function_eV": 0.0, "segregation_energy_eV": -0.48}, "PBEsol": {"guest_Hirshfeld_moment_muB": 0.0}, "RPBE": {"guest_Hirshfeld_moment_muB": 0.0}, "change_in_work_of_separation_eV_per_guest": {"r²SCAN": 0.34, "PBEsol": 0.34, "RPBE": 0.29}, "at_this_coverage": {"r²SCAN": {"J_m2": 0.05, "percent_of_the_clean_work": 1.2}}, "agreement": "The methods agree on the sign. In r²SCAN, PBEsol and RPBE it raises the work of separation of the interface. They span 0.05 eV, or 15% of the largest."}, "with_the_guest_on_the_face_of_the_other_material": {"form": "1.8 Å beyond the outermost plane of the face of TiN, with one Co site left empty on the other face", "r²SCAN": {"site_without_the_guest": {"neighbours": "5 Si at a mean 2.30 Å and 3 Co at a mean 2.67 Å"}, "guest_to_neighbours_A": {"Ti": [2.37, 2.4, 2.4]}, "largest_move_of_the_host_A": 0.17, "guest_Bader_charge_e": -1.21, "guest_Hirshfeld_moment_muB": 0.13, "change_in_work_function_eV": -0.19, "segregation_energy_eV": 0.96}, "PBEsol": {"guest_Hirshfeld_moment_muB": 0.05}, "RPBE": {"guest_Hirshfeld_moment_muB": 0.08}, "change_in_work_of_separation_eV_per_guest": {"r²SCAN": 1.79, "PBEsol": 1.63, "RPBE": 1.31}, "at_this_coverage": {"r²SCAN": {"J_m2": 0.25, "percent_of_the_clean_work": 6.3}}, "agreement": "The methods agree on the sign. In r²SCAN, PBEsol and RPBE it raises the work of this parting, which isn't the easiest. They span 0.48 eV, or 27% of the largest."}, "notes_on_the_results": {"doubts": ["In r²SCAN, PBEsol and RPBE, on the faces, the cell without the guest is magnetic, and the guest can change its moments.", "The clean CoSi parts more easily within itself, so this isn't where the joint would break, and its own atoms may also gain by staying on the other face."]}}, "structure": {"about": "The lowest form at the interface, relaxed in r²SCAN, in Å, from the guest outwards. The interface is normal to z.", "cell": [[8.764, 0.0, 0.0], [-4.382, 13.147, 0.0], [-0.73, 0.115, 23.059]], "atoms": "Ru 0.00 0.00 0.00; Si -1.30 -1.32 -1.53; Si -2.34 0.17 0.57; Si 2.37 0.11 0.64; Si 0.91 -2.30 0.31; Si 0.93 2.30 0.29; Si 0.07 0.92 -2.34; Co -1.39 -2.20 0.70; Co -1.41 2.33 0.56; Co 2.18 0.99 -1.50; Co -2.15 0.96 -1.58; Co 0.95 -1.21 -2.42; Ti 1.08 -0.84 2.62; Ti -0.39 1.84 2.66; Ti -1.81 -0.83 2.74; Si 3.03 -1.31 -1.53; Si -1.26 3.10 -1.66; Co 3.17 -2.24 0.70; Co 3.26 2.27 0.53; N 1.06 0.95 3.80; Si -3.50 -2.13 -0.01; Ti 2.49 1.85 2.68; Co 0.94 3.15 -2.53; Si 0.08 -3.46 -2.31; Si -3.49 2.29 -0.29; N -0.37 -1.67 3.85; Ti -0.41 -3.41 2.63; N -1.86 0.99 3.79; Si -2.12 0.08 -3.78; Co 2.19 -3.45 -1.44; Co -2.18 -3.45 -1.50; Co 0.05 4.36 -0.26; Co 4.37 0.01 -0.33; Co -3.43 -1.24 -2.43; Si 2.24 0.08 -3.77; Co 0.05 -4.44 -0.19; Co -1.25 -2.16 -3.69; Ti -3.30 1.86 2.52; Co -1.24 2.21 -3.78; Co 0.02 0.04 -4.64; Si 3.05 3.09 -1.70; Ti 4.00 -0.75 2.57; N 2.54 -1.59 3.84; Si -2.11 -4.44 0.60; Si 2.32 4.37 0.41; Si -2.33 4.37 0.39; Ti 2.50 -3.32 2.77; Ti -0.38 0.11 5.02; Si -4.33 0.90 -2.43; Si 0.89 -2.10 -4.55; Si 2.29 -4.55 0.62; N -0.37 3.59 3.75; Si 0.89 2.27 -4.64; Co 3.12 -2.16 -3.67; N -3.32 -1.62 3.78; Co -3.42 3.14 -2.55; Ti 1.04 4.54 2.57; Co 3.12 2.21 -3.79; Ti -3.32 -3.35 2.60; Ti -1.80 4.53 2.71; Ti 2.54 0.12 5.00; Ti 1.05 -2.50 5.06; N 2.52 3.65 3.73; Ti 1.05 2.77 4.99; Si 0.07 5.29 -2.42; N 1.05 -4.27 3.82; Ti -1.87 -2.53 5.02; Ti -1.87 2.73 4.96; Co -2.17 5.32 -1.66; N -1.86 -4.22 3.84; Co 2.19 5.36 -1.62; Ti -3.32 0.13 5.01; Si -1.29 -5.68 -1.60; Si -2.12 -4.29 -3.75; Si 4.44 -3.48 -2.32; Si -3.50 -2.11 -4.55; Si 2.26 -4.29 -3.74; N -4.77 0.99 3.74; N -3.32 3.62 3.70; Co 0.96 -5.61 -2.46; Si -1.30 -1.28 -5.93; Co -4.39 4.40 -0.48; Si -3.50 2.27 -4.66; Si -2.11 4.46 -3.86; Co 4.44 -4.44 -0.19; Si 2.25 4.47 -3.85; Co 0.02 -4.34 -4.61; Co 4.39 0.03 -4.65; Co -2.18 0.95 -5.94; N 1.07 -0.76 6.27; Co 2.22 0.95 -5.94; Co 0.02 4.42 -4.70; N -0.41 1.87 6.22; Co -1.27 6.38 0.56; Ti 1.05 -5.96 2.52; N -1.87 -0.77 6.27; Si 0.93 6.56 0.01; Si 0.92 -6.57 -0.19; Si 3.11 -5.70 -1.58; Ti -1.87 -5.96 2.69; Si 3.07 -1.28 -5.95; Si 0.08 0.91 -6.80; Ti 4.01 -2.50 5.02; Si -1.30 3.10 -6.03; N 3.98 -4.22 3.80; N 2.54 1.88 6.22; Co 0.95 -1.22 -6.80; Ti -4.79 4.50 2.48; Co -2.18 -3.43 -5.88; N -0.40 -3.41 6.28; Co 2.22 -3.43 -5.89; Ti -0.40 -5.15 5.00; Si -4.31 5.30 -2.51; N -3.32 1.87 6.21; Ti -0.40 5.38 4.96; N 1.04 6.27 3.74; Ti -4.76 2.76 4.92; Si 3.08 3.09 -6.04; N 4.00 -0.77 6.26; Si 0.09 -3.47 -6.73; Ti 3.95 -5.92 2.59; N 2.53 -3.39 6.28; N -1.87 6.31 3.76; Ti 2.52 -5.14 5.00; Ti 1.08 0.99 7.47; Co -1.26 -6.52 -3.76; Co 0.95 3.14 -6.90; Co 4.39 -4.35 -4.61; Co -3.45 -1.22 -6.80; Ti -0.41 -1.63 7.53; N 1.06 4.51 6.21; Ti -1.87 0.98 7.48; Co -4.37 4.41 -4.71; N -3.32 -3.40 6.29; N -1.87 4.51 6.21; Si 0.90 -6.48 -4.62; Ti -3.34 5.37 4.93; Ti 2.52 -1.66 7.49; Co 5.32 -5.62 -2.46; Si -4.33 0.91 -6.82; Co 3.13 -6.53 -3.76; Co -2.17 5.33 -5.98; Co 2.21 5.33 -5.97; Ti -0.41 3.64 7.47; Co -3.44 3.15 -6.91; Si -1.29 -5.67 -5.97; Co -1.23 -2.15 -8.03; Ti -3.31 -1.65 7.57; Si -2.13 0.09 -8.16; Co -1.22 2.22 -8.16; Si 2.27 0.08 -8.24; Co -5.58 6.48 0.56; Ti 2.51 3.61 7.42; Si 0.08 5.27 -6.84; N -0.40 0.12 8.70; N -4.78 6.26 3.74; Ti 1.06 -4.28 7.53; N 1.06 -6.02 6.24; Si 4.45 -3.48 -6.74; Si 3.09 -5.67 -5.98; Ti -1.88 -4.26 7.55; N -1.87 -6.01 6.25; Co 0.95 -5.62 -6.83; Co 3.14 -2.16 -8.07; Ti -3.30 3.61 7.46; Ti -4.78 1.00 7.48; Ti 5.43 -5.13 5.00; Co 0.06 0.04 -8.99; N -4.78 4.50 6.19; Co 3.14 2.21 -8.18; N 2.52 0.16 8.68; N 1.08 2.78 8.63; N 1.09 -2.47 8.74; Si 0.93 -2.11 -8.92; N -1.87 2.73 8.70; N -1.86 -2.51 8.80; N -3.32 0.11 8.75; Si 0.93 2.27 -9.06; Si -2.12 -4.31 -8.07; Si 2.27 -4.30 -8.17; Ti 3.98 -4.26 7.55; N 3.98 -6.02 6.24; Si 5.28 -6.49 -4.61; Ti -6.24 5.37 4.93; Si -2.11 4.46 -8.27; Si -4.30 5.28 -6.85; Si 2.28 4.45 -8.27; Ti 1.07 6.25 7.48; Co 0.03 -4.33 -8.92; Ti -0.37 1.93 9.72; Ti 1.07 -0.71 9.84; Ti -1.88 6.24 7.49; N 3.97 -2.54 8.76; Si -3.51 2.29 -9.05; Co 4.37 0.00 -9.08; Co 0.03 4.42 -9.09; N -0.40 5.33 8.65; N -0.41 -5.21 8.72; Ti -1.84 -0.74 9.98; N -4.78 2.70 8.64; Co 5.32 -5.64 -6.83; Ti -0.34 -3.43 9.77; Ti 2.52 1.95 9.88; Si -1.28 -1.29 -10.29; N 2.50 -5.17 8.74; Co -1.23 -6.55 -8.13; Si 5.25 -2.10 -8.89; Co -2.17 0.97 -10.28; Ti 3.94 -0.74 9.82; Ti -3.33 1.86 9.91; N -3.33 5.33 8.68; Co 2.23 0.97 -10.50; Ti 2.50 -3.44 9.91; Ti -4.79 6.25 7.48; Co -2.18 -3.40 -10.11; Co 4.38 -4.37 -8.96; Ti 1.05 4.52 9.86; Co 3.14 -6.54 -8.13; Ti -1.86 4.46 9.88; Co -4.37 4.42 -9.13; Ti -3.32 -3.39 10.00; Co 2.25 -3.37 -10.32; Si -1.28 3.11 -10.59; Si 0.93 -6.47 -9.01; Si -0.04 0.83 -11.13; Co 0.82 -1.31 -11.12; Si 3.12 -1.26 -10.81; Si -0.12 -3.37 -10.96; N 5.44 -5.16 8.74; Co -3.30 -1.27 -11.11; Ti 1.02 -6.12 9.89; Si 3.11 3.22 -10.80; Ti -4.80 4.43 9.71; Co 0.87 3.10 -11.27; Ti -1.87 -6.08 9.97; Si -1.26 -5.59 -10.39; Co -2.12 5.42 -10.41; Co 2.25 5.42 -10.39; N -6.26 5.37 8.66; Si -4.24 0.88 -11.20; Ti 3.98 -6.09 9.80; Co -3.41 3.20 -11.27; Si 5.29 -6.49 -8.99; Si 4.51 -3.37 -11.00; Si 3.14 -5.58 -10.60; Si 0.11 5.40 -11.18; Co 0.93 -5.40 -11.14; Si -4.28 5.52 -11.19; Co 5.40 -5.49 -11.13"}, "notes_on_the_results": {"doubts": ["r²SCAN gives CoSi moments here that are probably that functional's error, and which have moved its values at such interfaces by up to about 30%. So the other methods are the better guide.", "In r²SCAN, at the interface, the cell without the guest is magnetic, which may be an artefact."]}, "run_times": ["relaxations with the learned potential PET-MAD, which propose the guest's sites, 3 runs (128 to 249 atoms): 100 to 557 s each on 16 vCPUs (AMD EPYC, Intel Xeon).", "r²SCAN relaxation, 2 runs (128 atoms): 131 to 156 s each on 8 vCPUs (AMD EPYC, AMD EPYC 9755).", "r²SCAN single point, with a search for lower electronic states, in the DFT code, 3 runs (128 to 249 atoms): 32 to 314 s each on one H200.", "r²SCAN single point, with a search for lower electronic states, in the DFT code (128 atoms): 1,295 s on 16 vCPUs (AMD EPYC).", "PBEsol stresses of the perfect crystal, for its lattice, in the DFT code (8 atoms): 11 s on 16 vCPUs (AMD EPYC).", "PBEsol single point, with a search for lower electronic states, in the DFT code (128 atoms): 286 s on 16 vCPUs (Intel Xeon).", "PBEsol single point, with a search for lower electronic states, in the DFT code, 3 runs (128 to 249 atoms): 21 to 77 s each on one H200.", "RPBE stresses of the perfect crystal, for its lattice, in the DFT code (8 atoms): 11 s on 16 vCPUs (AMD EPYC).", "RPBE single point, with a search for lower electronic states, in the DFT code (128 atoms): 311 s on 16 vCPUs (Intel Xeon 6975P-C).", "RPBE single point, with a search for lower electronic states, in the DFT code, 4 runs (128 to 249 atoms): 24 to 101 s each on one H100.", "r²SCAN relaxation, 2 runs (249 atoms): 16 to 61 s each on one H200.", "r²SCAN relaxation, 8 runs (249 atoms): 204 to 877 s each on 16 vCPUs (AMD EPYC, AMD EPYC 9755, Intel Xeon).", "r²SCAN single point, with a search for lower electronic states, in the DFT code, in which at least one calculation stopped for want of memory, 5 runs: 261 to 1,254 s each on 32 vCPUs (AMD EPYC, Intel Xeon).", "r²SCAN single point, with a search for lower electronic states, in the DFT code, 7 runs (249 atoms): 100 to 258 s each on one H100.", "r²SCAN single point, with a search for lower electronic states, in the DFT code, 2 runs (249 atoms): 1,571 to 3,746 s each on 32 vCPUs (Intel Xeon).", "PBEsol single point, with a search for lower electronic states, in the DFT code, 3 runs (249 atoms): 35 to 85 s each on one H100.", "RPBE single point, with a search for lower electronic states, in the DFT code, 2 runs (249 atoms): 40 to 80 s each on one H200.", "r²SCAN relaxation, 6 runs (249 atoms): 58 to 73 s each on one H100."]}